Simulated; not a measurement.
{"formula": "Au7GeBi2", "space_group": "P-4m2", "property": "relaxed structure and formation energy", "method": {"name": "r²SCAN", "program": "our DFT code", "known_error": "On compounds other than oxides and halides in our tests, it missed measured formation enthalpies by 0.06 eV per atom and volumes by 1.6% on average. Its competing phases and elements may have used any of our builds. Put on one zero, their energies agreed within 0.13 meV per atom in nine of ten, but about one magnetic run in fifty ended in another state."}, "notes": ["A learned potential took the relaxation's first steps, and DFT finished it. No distortion of lower symmetry was looked for, except any that an order of spins or orbitals brings, so the crystal may be unstable against one.", "The values with spin–orbit coupling rest on a further run, with no atom moved. All the others leave it out. In our tests on six compounds, our DFT code and VASP differed by 0.01 eV per atom on average in the coupling's effect on the formation energy.", "The hull is built from a list of measured and predicted phases of these elements, in the same method. Most of those were relaxed by a learned potential and then loosely by DFT, which in a few left the potential's cell as it was.", "In our tests the cohesive energies of 22 transition metals missed by 0.4 eV per atom on average, and a compound carries its elements' errors in proportion.", "Without spin–orbit coupling, which lowers free atoms of Tl, Pb, Bi and Po, the cohesive energy is too high.", "The states at the Fermi level are averaged over about 0.1 eV.", "A label such as Au1 counts that element's sites, in the structure's order.", "The formation energy is relative to fcc Au, diamond Ge and rhombohedral Bi.", "Our list of phases has no other structure of this formula, so none was compared."], "values": {"formation_energy_eV_per_atom": 0.1, "energy_above_hull_meV_per_atom": 105, "cohesive_energy_eV_per_atom": 3.14, "band_gap_eV": 0.0, "states_at_fermi_level_per_eV_per_atom": 0.39, "unenhanced_sommerfeld_coefficient_mJ_per_K2_per_mol_of_atoms": 0.91, "density_g_per_cm3": 14.78, "volume_Å3_per_atom": 21.0, "magnetic_order": "none", "formation_energy_with_spin_orbit_eV_per_atom": 0.113, "band_gap_with_spin_orbit_eV": 0.0, "states_at_fermi_level_with_spin_orbit_per_eV_per_atom": 0.42, "dimensions_of_bonding": 3, "is_polar": false, "nearest_neighbours_Å": {"Au–Au": 2.76, "Au–Ge": 2.77, "Au–Bi": 3.08}, "neighbours": {"Au1 and Au2": "8 Au at 2.77 to 2.84 Å", "Au3": "4 Ge at 2.77 Å and 4 Au at 2.81 Å", "Au4": "5 Au (1 at 2.76 and 4 at 2.84 Å) and 4 Bi at 3.08 Å", "Au5": "3 Au (1 at 2.76 and 2 at 2.81 Å), 2 Ge at 2.81 Å and 4 Bi at 3.11 Å", "Ge": "8 Au (4 at 2.77 and 4 at 2.81 Å)", "Bi": "8 Au (4 at 3.08 and 4 at 3.11 Å) [distorted cube]"}, "shortest_distances_of_other_pairs_Å": {"Ge–Ge": 3.92, "Bi–Bi": 3.92, "Ge–Bi": 3.94}, "lowest_mixture_of_other_formulas": [{"formula": "Au", "share_of_atoms": 0.5}, {"formula": "AuBi", "space_group": "P6_3/mmc", "share_of_atoms": 0.4, "formation_energy_eV_per_atom": -0.012, "structure_is_from": "Alexandria"}, {"formula": "Ge", "share_of_atoms": 0.1}], "energy_above_that_mixture_meV_per_atom": 105}, "structure": {"cell": {"a": 3.921, "c": 13.663}, "sites": [["Au", "1a", 0, 0, 0], ["Au", "1b", 0.5, 0.5, 0], ["Au", "1c", 0.5, 0.5, 0.5], ["Au", "2g", 0, 0.5, 0.1507], ["Au", "2g", 0, 0.5, 0.3528], ["Ge", "1d", 0, 0, 0.5], ["Bi", "2g", 0, 0.5, 0.7506]], "relaxed_in": "r²SCAN", "before_relaxation": {"source": "a calculated one from the Alexandria database", "space_group": "P-4m2", "cell": {"a": 3.958, "c": 13.852}, "sites": [["Au", "1a", 0, 0, 0], ["Au", "1b", 0.5, 0.5, 0], ["Au", "1c", 0.5, 0.5, 0.5], ["Au", "2g", 0, 0.5, 0.1507], ["Au", "2g", 0, 0.5, 0.3524], ["Ge", "1d", 0, 0, 0.5], ["Bi", "2g", 0, 0.5, 0.7511]]}}, "notes_on_the_results": {"notes": ["No lower state came from starting with parallel or opposed spins."]}, "run_times": {"relaxation_and_ground_state": ["The learned potential PET-MAD, first guess at the structure, which DFT may not use (10 atoms): 11 s on 4 vCPUs (AMD EPYC).", "Our DFT code, r²SCAN single point, 9 runs (10 atoms): from 15 s (50 k-points, spin-polarised) to 43 s (486 k-points) on 4 vCPUs (Intel Xeon), summing to 3.9 min.", "Our DFT code, r²SCAN single point, 5 runs (spin-polarised, light settings): from 21 s (10 atoms, 243 k-points) to 80 s (20 atoms, 128 k-points) on 16 vCPUs (Intel Xeon), summing to 3.6 min.", "Our DFT code, r²SCAN relaxation (10 atoms, 196 k-points, 5 steps): 18 s on 16 vCPUs (Intel Xeon).", "Our DFT code, r²SCAN single point with band energies (10 atoms, 196 k-points, bands at 123 k-points): 22 s on 16 vCPUs (Intel Xeon).", "Our DFT code, r²SCAN single point with density of states (10 atoms, 128 k-points, 1,024-point k-mesh for the density of states): 39 s on 4 vCPUs (Intel Xeon).", "Our DFT code, r²SCAN+SOC single point with density of states (10 atoms, 128 k-points, 1,024-point k-mesh for the density of states): 30 s on 16 vCPUs (AMD EPYC).", "Together these used 96 vCPU-minutes."]}}